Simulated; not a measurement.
{"formula": "Ba6IrAg2Au", "space_group": "P2_1/c", "property": "Mössbauer parameters", "of": {"nucleus": "193Ir"}, "method": {"name": "r²SCAN", "program": "dft", "known_error": "These runs use's own PAW data, which differ from the ground state's."}, "notes": ["Spin–orbit coupling is left out, which can move the gradients at and beside Ir and Au. In our tests it moved some heavy elements' by next to nothing, and Bi's in Bi₂Se₃ by over half."], "values": {"sites": {"Ir": {"isomer_shift_mm_per_s": 3.3, "quadrupole_splitting_mm_per_s": 0.28, "Vzz_1e21_V_per_m2": 1.65, "asymmetry": 0.8, "Vzz_axis": "at 46° to its shortest bond (to Ba)"}}}, "structure": {"cell": {"a": 7.953, "b": 8.794, "c": 14.075, "beta": 123.03}, "sites": [["Ba", "4e", 0.1053, 0.0407, 0.2401], ["Ba", "4e", 0.231, 0.6975, 0.0659], ["Ba", "4e", 0.3738, 0.1731, 0.0615], ["Ir", "2a", 0, 0, 0], ["Ag", "4e", 0.3024, 0.1044, 0.7544], ["Au", "2d", 0.5, 0, 0.5]], "relaxed_in": "r²SCAN", "starting_structure": "a calculated one from the Alexandria database"}, "ground_state": {"method": "r²SCAN", "program": "dft", "energy_above_hull_meV_per_atom": null, "magnetic_order": "none"}, "notes_on_the_results": {"notes": ["The parameters are for atoms at rest. Velocities are for the γ ray of 73 keV. The splitting has the sign of eQVzz, for the ground level's tabulated quadrupole moment Q of +751 mb (Stone, IAEA, INDC(NDS)-0833, 2021).", "By Löwdin's projections in the DFT code, Ir's d orbitals hold 8.34 electrons, and dxy + dx²−y² − (dxz + dyz)/2 − dz² is 0.00, with z along the axis of Vzz. These counts move charge from anions to cations, so they compare only between sites with like neighbours, and to about 0.03 electron. A positive imbalance makes Vzz more positive, but uneven p orbitals, which aren't counted, often outweigh it.", "The isomer shift is against Ir metal, from the density at the nucleus by a straight line that is fitted to the measured shifts of 7 sites. So few sites make the known error itself unsure, and five of them are complex ions, which we calculated in salts of our own choice.", "The remaining notes are on the crystal's structure and ground state.", "We don't give the energy above the hull, which is in doubt."]}, "run_times": {"this_property": ["r²SCAN single point with electric field gradients (20 atoms, 252 k-points): 84 s on 16 vCPUs (Intel Xeon).", "r²SCAN single point with electric field gradients on a coarser k-mesh as a check (20 atoms, 120 k-points): 4.4 min on 4 vCPUs (Intel Xeon).", "r²SCAN single point (20 atoms, 120 k-points): 56 s on 16 vCPUs (Intel Xeon).", "Together these used 55 vCPU-minutes."]}}